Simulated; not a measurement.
{"formula": "LaPdTl", "space_group": "P-62m", "property": "surface energy and work function", "of": {"face": "(1 0 -1 0)", "terminations": ["LaPdTl, with Tl at 1.78 Å beneath it as cut", "Tl, with Pd at 0.53 Å beneath it as cut"]}, "method": {"name": "r²SCAN on a slab", "program": "dft", "known_error": "In our r²SCAN tests, work functions were 0.2 eV too low on average and up to 0.7 (37 faces of 16 crystals), and five elements' mean surface energies within 21% of measurement; compounds' are untested."}, "notes": ["The surface stress is rough: in our test on one face of a metal, it went from 0.8 to 1.9 N/m with the mesh and the thickness.", "The slab's two sides differ, so its energy and stress are their means, and any pair of numbers is in the order of the terminations.", "The slab is bare and stoichiometric. A learned potential (PET-OMat) chose its cut and starting positions, from which r²SCAN relaxed it, with its middle held. A reconstruction may have been missed, and no other thickness was tried.", "The values leave out spin–orbit coupling."], "structure": {"cell": {"a": 7.977, "c": 4.021}, "sites": [["La", "3f", 0.409, 0, 0], ["Pd", "1a", 0, 0, 0], ["Pd", "2d", "1/3", "2/3", 0.5], ["Tl", "3g", 0.7428, 0, 0.5]], "relaxed_in": "r²SCAN", "starting_structure": "a measured one from the Crystallography Open Database", "slab": {"atoms": 18, "thickness_A": 13.8, "surface_cell": {"a": 4.02, "b": 7.98, "gamma": 90.0}}}, "values": {"mean_surface_energy_J_per_m2": 1.03, "work_function_eV": [3.4, 3.94], "mean_tensile_surface_stress_averaged_over_directions_N_per_m": 1.0, "outer_atoms_move_out_from_slab_middle_A": [{"La": -0.15, "Pd": -0.28, "Tl": 0.3}, {"Tl": 0.12}]}, "ground_state": {"method": "r²SCAN", "program": "dft", "energy_above_hull_meV_per_atom": 0, "magnetic_order": "none"}, "notes_on_the_results": {"notes": ["The cut breaks 12.5 La–Tl (3.49 Å), 9.4 La–Pd (3.14 to 3.26 Å), 9.4 Pd–Tl (2.87 to 3.01 Å) and 6.2 Tl–Tl (3.55 Å) bonds per nm², for the two new faces together.", "Another cut of this face gives 1.01 J/m²."]}, "run_times": {"this_property": ["The learned potential PET-OMat, first guess at the structure, which DFT may not use (9 atoms): 13 s on 4 vCPUs (AMD EPYC).", "The learned potential PET-OMat, screening and relaxations of candidate slabs, 3 runs (at most 112 atoms): from 44 s (1 face) to 3.5 min (10 faces) on 16 vCPUs (AMD EPYC), summing to 5.0 min.", "r²SCAN relaxation in a fixed cell, 5 runs (cell with vacuum): from 36 s (18 atoms, 45 k-points, 5 steps) to 8.7 min (72 atoms, 15 k-points, 6 steps) on 16 vCPUs (AMD EPYC), summing to 14 min.", "r²SCAN single point, 7 runs: from 26 s (27 atoms, 49 k-points, cell with vacuum) to 7.0 min (72 atoms, 28 k-points, cell with vacuum) on 16 vCPUs (AMD EPYC), summing to 16 min.", "r²SCAN single point, 3 runs (9 atoms): from 44 s (833 k-points) to 2.6 min (1,127 k-points) on 4 vCPUs (AMD EPYC), summing to 5.7 min.", "Together these used 9.6 vCPU-hours.", "These runs were for 5 cuts of its faces together."]}}